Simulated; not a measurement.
{"formula": "Ca4Ce3PuN8", "space_group": "R-3m", "property": "relaxed structure and formation energy", "method": {"name": "r²SCAN", "program": "dft", "known_error": "On compounds of Pa to Cm in our tests, with or without rVV10, it missed over 50 measured formation enthalpies by 0.07 to 0.08 eV per atom and 147 volumes by 2.2% on average."}, "notes": ["A learned potential took the relaxation's first steps, and DFT finished it. No distortion of lower symmetry was looked for, except any that an order of spins or orbitals brings, so the crystal may be unstable against one.", "The values with spin–orbit coupling rest on a further run, with no atom moved and the spins started along c. All the others leave it out. With Pa to Cm we haven't tested the coupling's effect on the formation energy against measurement, and it can differ much between functionals and between programs.", "The hull is built from a list of measured and predicted phases of these elements, in the same method. Most of those were relaxed by a learned potential and then loosely by DFT, which in a few left the potential's cell as it was.", "In our tests the cohesive energies of Th to Cm missed by up to 1 eV per atom.", "The density takes Pu's mass number as 244.", "A label such as Ca1 counts that element's sites, in the structure's order.", "The formation energy is relative to fcc Ca, fcc Ce, distorted δ-Pu (not its usual form, antiferromagnetic in r²SCAN, unlike the real metal) and N₂ molecules.", "Our list of phases has no other structure of this formula, so none was compared.", "A partly filled 5f shell has several states in r²SCAN, and a calculation can end in one that is up to 0.1 eV per atom above the lowest, with another gap and another ranking of the magnetic orders.", "The moments on plutonium are the spins alone, without the orbital moment, which opposes the spin and is usually as large or larger. The real moments on plutonium, and their order, may be quite different, or they may vanish.", "Plutonium has no stable isotope, so this crystal is radioactive.", "Whether the band gap is direct is left open, since the calculated cell is nearly 4 copies of a smaller one, whose bands it folds together. r²SCAN puts the filled 5f levels of plutonium too high and the empty ones too low, so the real gap may be much wider than r²SCAN's.", "With spin–orbit coupling a gap in r²SCAN is usually too narrow, so it needn't be nearer the real one than the gap without.", "r²SCAN can choose the wrong magnetic order, or give one to a crystal that really has none."], "caution": "Some of these results are doubtful; see the notes after them.", "values": {"formation_energy_eV_per_atom": -1.502, "energy_above_hull_meV_per_atom": 1, "cohesive_energy_eV_per_atom": 5.36, "band_gap_eV": 0.82, "density_g_per_cm3": 6.25, "volume_Å3_per_atom": 15.55, "magnetic_order": "ferromagnetic", "kind_of_order_is_decided_in_this_method": false, "net_moment_μB_per_formula_unit": 4.0, "formation_energy_with_spin_orbit_eV_per_atom": -1.515, "band_gap_with_spin_orbit_eV": 0.57, "dimensions_of_bonding": 3, "is_polar": false, "nearest_neighbours_Å": {"Pu–N": 2.38, "Ce–N": 2.41, "Ca–N": 2.58}, "neighbours": {"Ca1": "6 N at 2.61 Å [CaN₆ octahedron, angles 87 to 93°]", "Ca2": "6 N (4 at 2.58 and 2 at 2.59 Å) [CaN₆ octahedron, angles 85 to 95°]", "Ce": "6 N (2 at 2.41 and 4 at 2.42 Å), 6 Ca at 3.51 Å, 4 Ce at 3.55 Å and 2 Pu at 3.55 Å [CeN₆ octahedron, angles 84 to 96°]", "Pu": "6 N at 2.38 Å, 6 Ca at 3.51 Å and 6 Ce at 3.55 Å [PuN₆ octahedron, angles 85 to 95°]", "N1": "3 Ce at 2.41 Å and 3 Ca at 2.59 Å", "N2": "1 Pu at 2.38 Å, 2 Ce at 2.42 Å and 3 Ca (2 at 2.58 and 1 at 2.61 Å)"}, "shortest_distances_of_other_pairs_Å": {"Ca–Ca": 3.55}, "lowest_mixture_of_other_formulas": [{"formula": "CaCeN2", "space_group": "R-3m", "share_of_atoms": 0.75, "formation_energy_eV_per_atom": -1.522, "structure_is_by_analogy": true}, {"formula": "CaPuN2", "space_group": "R-3m", "share_of_atoms": 0.25, "formation_energy_eV_per_atom": -1.448, "structure_is_from": "Alexandria"}], "energy_above_that_mixture_meV_per_atom": 1}, "structure": {"cell": {"a": 7.102, "c": 17.082}, "sites": [["Ca", "3a", 0, 0, 0], ["Ca", "9e", 0.5, 0, 0], ["Ce", "9d", 0.5, 0, 0.5], ["Pu", "3b", 0, 0, 0.5], ["N", "6c", 0, 0, 0.2405], ["N", "18h", 0.1644, 0.8356, 0.5738]], "relaxed_in": "r²SCAN", "before_relaxation": {"source": "a calculated one from the Alexandria database", "space_group": "R-3m", "cell": {"a": 7.12, "c": 17.144}, "sites": [["Ca", "3a", 0, 0, 0], ["Ca", "9e", 0.5, 0, 0], ["Ce", "9d", 0.5, 0, 0.5], ["Pu", "3b", 0, 0, 0.5], ["N", "6c", 0, 0, 0.2397], ["N", "18h", 0.1625, 0.8375, 0.5733]]}}, "notes_on_the_results": {"notes": ["Through its 6 N, Ca1 shares edges with 6 Ca and 6 Ce, and corners with 6 Pu. Through its 6 N, Ca2 shares edges with 6 Ca, 4 Ce and 2 Pu, and corners with 6 Ce. Through its 6 N, Ce shares edges with 6 Ca, 4 Ce and 2 Pu, and corners with 6 Ca. Through its 6 N, Pu shares edges with 6 Ca and 6 Ce, and corners with 6 Ca.", "The magnetic order is undecided, since an order that lay near or below parallel spins in rougher runs has no final run on this structure.", "A distortion to a lower symmetry shifts atoms by up to 0.03 Å, which is averaged out in the structure that is given. Before that averaging, Pu has 6 N (2 at 2.35 and 4 at 2.40 Å)."]}, "run_times": {"relaxation_and_ground_state": ["The learned potential PET-OMat, first guess at the structure, which DFT may not use (16 atoms): 8 s on 4 vCPUs (AMD EPYC).", "r²SCAN single point, 2 runs (16 atoms, spin-polarised): 66 s (50 k-points) and 84 s (4×4×4 k-mesh, light settings) on 4 vCPUs (Intel Xeon).", "r²SCAN single point, 9 runs (spin-polarised): from 34 s (16 atoms, 6×6×6 k-mesh) to 4.3 min (32 atoms, 108 k-points) on 16 vCPUs, summing to 14 min.", "r²SCAN relaxation, 2 runs (spin-polarised, 7 steps): 88 s (16 atoms, 80 k-points) and 2.0 min (32 atoms, 32 k-points) on 16 vCPUs.", "r²SCAN single point with band energies, 3 runs (16 atoms, spin-polarised): from 49 s (48 k-points, bands at 16 k-points) to 2.1 min (162 k-points, bands at 151 k-points) on 16 vCPUs, summing to 3.8 min.", "r²SCAN+SOC single point with band energies, 2 runs (16 atoms, 48 k-points): 8.4 min (bands at 16 k-points) and 28 min (with a search for the band edges over many further k-points) on 16 vCPUs.", "Together these used 16 vCPU-hours."]}}